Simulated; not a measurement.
{"formula": "Mg2HfSnO6", "space_group": "R3", "property": "dielectric response", "method": {"name": "r²SCAN perturbation theory, at 0 K", "program": "dft", "known_error": "In our tests against measurements, in r²SCAN, electronic permittivities under 5, in transition metals' compounds, were typically 10% off (4 crystals), and static ones under 20 were 4% off (85, mostly measured at room temperature)."}, "notes": ["The indices and the reflectance, at normal incidence, hold well below the gap and above the vibrations, and the polarisability is by Clausius and Mossotti's relation. A single permittivity is a mean over directions, and the single index and the reflectance follow from the mean electronic permittivity. The principal indices are listed lowest first, and the birefringence is their spread.", "Tensors have x along a and y in the plane of a and b, and a Born tensor is that of the atom at its site's listed position, with a row for each direction of the field. An element's sites are numbered in the structure's order.", "The listed frequencies are harmonic, at Γ and transverse, with each degenerate set given once. Stability away from Γ wasn't calculated.", "The static permittivity is for a cell that keeps its shape, so it leaves out any part from a piezoelectric strain.", "The values leave out spin–orbit coupling.", "The remaining notes are on the crystal's structure and ground state.", "The gap in r²SCAN is typically 20 to 30% too narrow, by our tests."], "values": {"static_permittivity": 13.2, "electronic_permittivity": 3.75, "ionic_permittivity": 9.46, "refractive_index": 1.94, "principal_refractive_indices": [1.924, 1.942, 1.942], "birefringence": 0.019, "reflectance_below_the_gap": 0.102, "electronic_polarisability_Å3_per_formula_unit": 12.8, "static_permittivity_tensor": [[12.4, 0, 0], [0, 12.4, 0], [0, 0, 14.7]], "electronic_permittivity_tensor": [[3.77, 0, 0], [0, 3.77, 0], [0, 0, 3.7]], "born_charges_e": [{"site": "Mg1", "mean": 2.07, "tensor": [[2.07, -0.18, 0], [0.18, 2.07, 0], [0, 0, 2.06]]}, {"site": "Mg2", "mean": 2.05, "tensor": [[2.12, 0.15, 0], [-0.15, 2.12, 0], [0, 0, 1.92]]}, {"site": "Hf", "mean": 5.09, "tensor": [[5.15, -0.6, 0], [0.6, 5.15, 0], [0, 0, 4.97]]}, {"site": "Sn", "mean": 4.31, "tensor": [[4.25, 0.53, 0], [-0.53, 4.25, 0], [0, 0, 4.42]]}, {"site": "O1", "mean": -2.28, "tensor": [[-2.4, 0.53, -0.55], [0.54, -2.26, 0.56], [-0.57, 0.72, -2.19]]}, {"site": "O2", "mean": -2.23, "tensor": [[-1.89, -0.11, 0.03], [-0.19, -2.51, -0.76], [0.05, -0.7, -2.27]]}], "infrared_active_frequencies_cm-1": [175, 192, 250, 262, 295, 298, 301, 347, 368, 415, 422, 453, 465, 518, 551, 565, 620, 735], "permittivity_that_each_adds": [0.13, 0.79, 1.49, 1.43, 0.03, 1.33, 0.1, 0.16, 0.83, 0.01, 1.64, 0.14, 0.49, 0.02, 0.26, 0.41, 0.22, 0.0], "other_optical_frequencies_cm-1": [], "highest_polar_longitudinal_frequency_cm-1": 741}, "structure": {"cell": {"a": 5.249, "c": 14.147}, "sites": [["Mg", "3a", 0, 0, 0], ["Mg", "3a", 0, 0, 0.4973], ["Hf", "3a", 0, 0, 0.2094], ["Sn", "3a", 0, 0, 0.707], ["O", "9b", 0.0354, 0.6727, 0.2735], ["O", "9b", 0.0352, 0.3607, 0.7728]], "relaxed_in": "r²SCAN", "starting_structure": "a calculated one from the Alexandria database"}, "ground_state": {"method": "r²SCAN", "program": "dft", "energy_above_hull_meV_per_atom": 26, "magnetic_order": "none"}, "notes_on_the_results": {"notes": ["Of the 9.46 that the ions add to the mean permittivity, 1.64 comes from the vibration at 422 cm⁻¹ (kinetic energy 57% O and 42% Mg), 1.49 from that at 250 cm⁻¹ (48% O, 24% Sn and 20% Mg) and 1.43 from that at 262 cm⁻¹ (75% O and 17% Mg). The lowest vibration that adds 0.1 or more is at 175 cm⁻¹ (42% Hf, 30% Sn and 23% Mg), and adds 0.13. The polar vibrations' mean frequency, weighted by what each adds and taken over inverse squares, is 295 cm⁻¹.", "The lowest optical vibration's kinetic energy is 42% Hf, 30% Sn and 23% Mg, and the highest one's 100% O."]}, "run_times": {"this_property": ["r²SCAN DFPT Γ-point phonons, permittivity and Born charges with their ground state (10 atoms, 98 k-points, further k-points of its own for the field's response): 18 s on 16 vCPUs (Intel Xeon)."]}}